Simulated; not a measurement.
{"formula": "Rh2(SO4)3", "space_group": "R-3", "property": "lattice thermal conductivity", "of": {"temperature_K": 300}, "method": {"name": "the phonons' Boltzmann equation with three-phonon, four-phonon and isotope scattering, and wave-like tunnelling between branches, on forces from r²SCAN", "program": "The DFT code, and phono3py 4.13, with our own scripts for the force constants, the four-phonon rates and the isotopes' scattering", "known_error": "In our test of r²SCAN near 300 K on 44 crystals that are bonded in three dimensions, it lay typically 13% above single crystals' measured values and 50% above polycrystals', and one in ten was off by a factor of 2. Our first tests had four-phonon rates from the quartic constants alone. With this record's method, on r²SCAN's or r²SCAN+rVV10's forces from the DFT code, 68 crystals' conductivities near 300 K lay a median of 12% above their measured values, and missed them by a factor of 1.3 on average. Most of those have no molecular ion."}, "notes": ["The crystal is taken as perfectly ordered, and any mixing of its elements on one kind of site, as in a solid solution, would usually lower the conductivity, and greatly if their masses differ widely.", "The conductivity is a mean over directions, for the perfect lattice as it is at 0 K, whether or not that survives to this temperature.", "The force constants were fitted to the forces in 48 randomly displaced supercells, with Born charges found by perturbation theory with r²SCAN.", "The strongest bonds set the cubic forces' share, which says little of a loosely held atom.", "The carriers' medians are weighted by the heat that each mode carries, and that of the free path needn't be the product of the other two. These medians follow whichever modes still carry the heat, so more scattering can raise them.", "Branches are counted from the lowest at each wavevector.", "The phonons' mesh has 225 wavevectors, and a listed mode's share of the heat is that of all its equivalent wavevectors together. The modes nearest Γ also stand for the longer waves that the mesh misses, so their shares, and those of the lowest frequencies, depend on the mesh. The four-phonon rates are sampled at random, so the lifetime and share of a mode that is scattered mostly that way can be far off.", "Tunnelling between branches is in the conductivity, and is left out of the shares of the heat and of the medians.", "The grains' walls are taken to scatter every phonon. The values by axis within one grain have the bulk crystal's tunnelling.", "An element's sites are numbered in the order in which the structure lists them.", "Wavevectors q are in the reciprocal axes of the conventional cell.", "The remaining notes are on the crystal's structure and ground state.", "In our tests on compounds of Rh, Ir, Pd, Pt or Au with oxygen or a halogen, the gap in r²SCAN was typically 30 to 50% narrower than HSE06's, which may itself be too wide."], "values": {"conductivity_W_per_m_K": 2.7, "conductivity_by_axis_W_per_m_K": {"a": 2.6, "b": 2.6, "c": 2.7}, "isotopically_pure_conductivity_W_per_m_K": 2.7, "conductivity_in_100_nm_grains_W_per_m_K": 2.1, "conductivity_by_axis_within_one_100_nm_grain_W_per_m_K": {"a": 2.0, "b": 2.0, "c": 2.2}, "frequency_below_which_heat_is_carried_in_100_nm_grains_cm-1": {"50%": 67, "90%": 197}, "percent_of_heat_by_the_lowest_three_branches_in_100_nm_grains": 54, "lattice_thermal_diffusivity_mm2_per_s": 1.3, "isochoric_heat_capacity_MJ_per_m3_K": 2.09, "heat_carriers": {"median_free_path_nm": 19, "median_speed_km_per_s": 2.8, "median_lifetime_ps": 6.9, "percent_of_heat_capacity_that_carries_half_the_heat": 0.62}, "frequency_below_which_heat_is_carried_cm-1": {"50%": 54, "90%": 182}, "percent_of_heat_by_frequency_cm-1": {"0 to 50": 41, "50 to 75": 23, "75 to 100": 10, "100 to 125": 6, "125 to 150": 6, "150 to 175": 3, "175 to 200": 4, "200 to 225": 2, "225 to 250": 1, "over 250": 4}, "percent_of_heat_by_branch": {"1": 20, "2": 25, "3": 20, "4": 3, "5": 3, "6": 2, "7 to 102": 27}, "modes_that_carry_the_most_heat": [{"branch": 3, "at": "q = (1/5, 0, 0)", "equivalent_wavevectors": 6, "frequency_cm-1": 53, "speed_km_per_s": 5.3, "lifetime_ps": 10, "percent_of_heat": 7.4}, {"branch": 2, "at": "q = (0, 1/5, 1/3)", "equivalent_wavevectors": 6, "frequency_cm-1": 32, "speed_km_per_s": 3.3, "lifetime_ps": 32, "percent_of_heat": 7.1}, {"branch": 1, "at": "q = (1/5, 0, 0)", "equivalent_wavevectors": 6, "frequency_cm-1": 29, "speed_km_per_s": 3.4, "lifetime_ps": 18, "percent_of_heat": 5.2}, {"branch": 2, "at": "q = (1/5, 0, 0)", "equivalent_wavevectors": 6, "frequency_cm-1": 36, "speed_km_per_s": 3.8, "lifetime_ps": 14, "percent_of_heat": 4.8}, {"branch": 3, "at": "q = (0, 0, 1/3)", "equivalent_wavevectors": 2, "frequency_cm-1": 27, "speed_km_per_s": 5.3, "lifetime_ps": 35, "percent_of_heat": 3.8}, {"branch": 1, "at": "q = (0, 1/5, 1/3)", "equivalent_wavevectors": 6, "frequency_cm-1": 31, "speed_km_per_s": 2.8, "lifetime_ps": 20, "percent_of_heat": 3.2}, {"branch": 1, "at": "q = (1/5, 0, 1/3)", "equivalent_wavevectors": 6, "frequency_cm-1": 34, "speed_km_per_s": 3.7, "lifetime_ps": 11, "percent_of_heat": 3.0}, {"branch": 3, "at": "q = (1/5, 0, 1/3)", "equivalent_wavevectors": 6, "frequency_cm-1": 58, "speed_km_per_s": 4.4, "lifetime_ps": 7.5, "percent_of_heat": 2.9}], "heat_capacity_weighted_anharmonic_linewidth_percent_of_frequency": 2.0, "cubic_forces_at_classical_thermal_displacements_percent_of_harmonic": 14, "four_phonon_percent_of_heat_carrying_phonons_scattering": 18, "tunnelling_percent_of_conductivity": 17}, "structure": {"cell": {"a": 8.128, "c": 22.187}, "sites": [["Rh", "6c", 0, 0, 0.1432], ["Rh", "6c", 0, 0, 0.346], ["S", "18f", 0.0021, 0.2933, 0.7495], ["O", "18f", 0.0021, 0.7873, 0.1909], ["O", "18f", 0.0529, 0.2163, 0.0869], ["O", "18f", 0.0976, 0.2357, 0.3999], ["O", "18f", 0.0963, 0.5279, 0.3701]], "relaxed_in": "r²SCAN", "starting_structure": "a calculated one from the Materials Cloud three-dimensional crystals database, as copied in the data set Massive Atomic Diversity"}, "ground_state": {"method": "r²SCAN", "program": "dft", "energy_above_hull_meV_per_atom": 0, "magnetic_order": "none"}, "notes_on_the_results": {"notes": ["The isotopes' scattering is by Tamura's formula, with each atom's density of modes from our own sum over 9,803 wavevectors, in place of phono3py's widths.", "The four-phonon rates are our own sum of the golden rule. Beside the quartic constants, their amplitude has the cubic ones in second order, which cancel much of the quartic term where stiff bonds swing.", "Resonances, which the three-phonon rates already count, are subtracted from the four-phonon ones, and a rate that then falls below zero is set to zero.", "The mean conductivity may not be converged, since in the relaxation-time approximation it changes by 13% between a coarser mesh of phonons and this one.", "The conductivity along c may not be converged, since the mesh of phonons has no more wavevectors along c than the coarser one that checks it.", "The conductivity would be 20% higher without four-phonon scattering, and unchanged in the relaxation-time approximation.", "Our own correction for the longest sound waves, which phono3py's mesh samples poorly, gives 14% of the conductivity.", "Tunnelling isn't calculated again for the mean values without four-phonon scattering, with one isotope of each element and in grains, but is held at 0.45 W/(m K).", "By the fitted force constants, the lowest optical mode at Γ is 82 cm⁻¹, with 83% of its kinetic energy on O (42% on O4 and 21% on O1) and 13% on Rh; and the lowest mode of the waves that double the cell, at q = (0, 0, 3/2), is 50 cm⁻¹, with 65% of its kinetic energy on O (37% on O1 and 12% on O4) and 27% on Rh (21% on Rh2).", "A separate calculation of its harmonic spectrum, by frozen waves, found no imaginary mode at its own wavevectors."]}, "run_times": {"this_property": ["Drawing of randomly displaced supercells: 3 s on 4 vCPUs (Intel Xeon).", "r²SCAN single point, 52 runs: from 13 s (102 atoms, 4 k-points) to 89 s (170 atoms, 9 k-points) on 16 vCPUs (AMD EPYC), summing to 28 min.", "r²SCAN DFPT permittivity and Born charges with their ground state (34 atoms, 50 k-points, further k-points of its own for the field's response): 24 s on 16 vCPUs (AMD EPYC).", "phono3py and our own script, phonon Boltzmann transport with three-phonon scattering and randomly sampled four-phonon processes, after a fit of force constants to given forces (34 atoms, 225 three-phonon q-points): 16 min on 16 vCPUs (AMD EPYC).", "Together these used 12 vCPU-hours."]}}